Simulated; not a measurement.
{"formula": "HoErO2Se", "space_group": "P2_1/m", "property": "electric field gradients and quadrupole couplings", "method": {"name": "r²SCAN", "program": "our DFT code", "known_error": "In our tests on 74 crystals, 83 quadrupole couplings of various elements lay typically 10% from the measured ones, and within 25% four times in five, though small ones can be far off."}, "notes": ["The gradients are for atoms at rest. Vzz is the tensor's principal value of largest size. A coupling is the size of eQVzz/h, for the isotope's tabulated quadrupole moment Q (Stone, IAEA, INDC(NDS)-0833, 2021). A site's number counts its element's sites in the structure's order.", "Any hyperfine field from the 4f moments of Ho and Er is left out.", "The remaining notes are on the crystal's structure and ground state.", "Ho and Er are calculated as trivalent, with their 4f electrons held in the core, so those moments and levels are left out. Their PAW files are pslibrary's, regenerated with an added f projector that was set by agreement with VASP.", "The gap in r²SCAN is usually too narrow, but the 4f levels that are left out, above all Pr's and Tb's, can really lie inside a wide gap, and make the real one narrower still."], "caution": "Some of these results are doubtful; see the notes after them.", "values": {"sites": {"Ho": {"Vzz_1e21_V_per_m2": null}, "Er": {"Vzz_1e21_V_per_m2": null}, "O1": {"Vzz_1e21_V_per_m2": 1.35, "asymmetry": 0.51, "Vzz_axis": "at 82° to its shortest bond (to Er)", "isotope": "17O", "quadrupole_coupling_size_MHz": 0.838, "highest_NQR_line_MHz": 0.24}, "O2": {"Vzz_1e21_V_per_m2": 1.34, "asymmetry": 0.3, "Vzz_axis": "at 86° to its shortest bond (to Er)", "isotope": "17O", "quadrupole_coupling_size_MHz": 0.827, "highest_NQR_line_MHz": 0.244}, "Se": {"Vzz_1e21_V_per_m2": 5.33, "asymmetry": 1.0}}}, "structure": {"cell": {"a": 6.376, "b": 3.953, "c": 7.473, "beta": 106.95}, "sites": [["Ho", "2e", 0.1799, 0.25, 0.4237], ["Er", "2e", 0.1764, 0.25, 0.9157], ["O", "2e", 0.9796, 0.25, 0.6232], ["O", "2e", 0.9884, 0.25, 0.1192], ["Se", "2e", 0.5456, 0.25, 0.2599]], "relaxed_in": "r²SCAN", "starting_structure": "a calculated one from the Alexandria database"}, "ground_state": {"method": "r²SCAN", "program": "our DFT code", "energy_above_hull_meV_per_atom": 1, "magnetic_order_without_4f_moments": "none"}, "notes_on_the_results": {"notes": ["In 10²¹ V/m², Vzz comes out as +13.0 (asymmetry 0.08) at Ho and +11.8 (asymmetry 0.70) at Er. That isn't given as a value, since the 4f electrons are frozen as a round shell, which leaves out their own gradient.", "By Löwdin's projections, O1's p orbital along the axis of Vzz holds 1.66 electrons, and the two across it 1.66 each on average; O2's p orbital along the axis of Vzz holds 1.66 electrons, and the two across it 1.66 each on average. These counts move charge from anions to cations, so they compare only between sites with like neighbours, and to about 0.03 electron. In our tests an imbalance of under 0.2 electron followed the gradient poorly.", "Where the asymmetry is near 1, Vzz's sign and axis say little."]}, "run_times": {"this_property": ["Our DFT code, r²SCAN single point with electric field gradients (10 atoms, 210 k-points): 16 s on 4 vCPUs (Intel Xeon).", "Our DFT code, r²SCAN single point (10 atoms, 210 k-points): 38 s on 4 vCPUs (Intel Xeon).", "Together these used 3.6 vCPU-minutes."]}}